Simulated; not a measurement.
{"formula": "C8H20N2O4", "space_group": "P-1", "property": "spin–orbit splittings at the band edges", "method": {"name": "r²SCAN with spin–orbit coupling", "program": "dft", "known_error": "In our tests on 11 semiconductors with no atom heavier than tellurium, r²SCAN's split-off energies were typically 5% under the measured ones (in Carrier and Wei, arXiv:cond-mat/0403409), while its gaps are usually too narrow, and its spin splittings have had only one test against measurement (Sakano et al., arXiv:1205.3005)."}, "notes": ["The bands, and so the gap, were made self-consistent with spin–orbit coupling, with no atom moved.", "The crystal has an inversion, which with time reversal keeps every level twofold, so no band's spins are split.", "Coordinates of k are in the reciprocal axes of the conventional cell.", "The remaining notes are on the crystal's structure and ground state.", "In a crystal of molecules, the gap in r²SCAN+rVV10 was typically 35 to 45% narrower than by G₀W₀ in our tests."], "values": {"r²SCAN_gap_without_the_coupling_eV": 4.19, "r²SCAN_gap_with_the_coupling_eV": 4.19, "valence_top_at": "near k = (0.25, 0.5, −0.33)", "conduction_bottom_at": "zone-boundary point k = (0.5, 0.5, −0.5)", "valence_spin_splitting_meV": 0, "valence_spin_splitting_coefficient_α_eV_Å": 0, "conduction_spin_splitting_meV": 0, "conduction_spin_splitting_coefficient_α_eV_Å": 0}, "structure": {"cell": {"a": 7.145, "b": 8.961, "c": 9.196, "alpha": 103.2, "beta": 106.75, "gamma": 94.55}, "sites": [["C", "2i", -0.0054, 0.205, 0.0939], ["C", "2i", 0.0439, 0.5157, 0.8073], ["C", "2i", 0.0958, 0.3652, 0.1975], ["C", "2i", 0.3076, 0.7496, 0.5936], ["C", "2i", 0.4281, 0.2285, 0.9638], ["C", "2i", 0.4276, 0.294, 0.7115], ["C", "2i", 0.4497, 0.9056, 0.6708], ["C", "2i", 0.4767, 0.1792, 0.8107], ["H", "2i", 0.0326, 0.6013, 0.2578], ["H", "2i", 0.0514, 0.7929, 0.0294], ["H", "2i", 0.0623, 0.8716, 0.4032], ["H", "2i", 0.0691, 0.3179, 0.403], ["H", "2i", 0.117, 0.5157, 0.9293], ["H", "2i", 0.0944, 0.1197, 0.1073], ["H", "2i", 0.1358, 0.8325, 0.8762], ["H", "2i", 0.1585, 0.5449, 0.7567], ["H", "2i", 0.151, 0.9715, 0.3149], ["H", "2i", 0.2221, 0.4023, 0.1626], ["H", "2i", 0.2158, 0.0107, 0.6989], ["H", "2i", 0.2564, 0.462, 0.4405], ["H", "2i", 0.2804, 0.2772, 0.3659], ["H", "2i", 0.2706, 0.2361, 0.9373], ["H", "2i", 0.2689, 0.2983, 0.6771], ["H", "2i", 0.367, 0.8322, 0.1644], ["H", "2i", 0.462, 0.145, 0.0339], ["H", "2i", 0.4706, 0.2614, 0.6055], ["H", "2i", 0.4955, 0.5893, 0.222], ["H", "2i", 0.4866, 0.6584, 0.9659], ["O", "2i", 0.0279, 0.9138, 0.3117], ["O", "2i", 0.1259, 0.7576, 0.5451], ["O", "2i", 0.3713, 0.0894, 0.3153], ["O", "2i", 0.3878, 0.6309, 0.5873], ["N", "2i", 0.1816, 0.3558, 0.3632], ["N", "2i", 0.3666, 0.0251, 0.7226]], "relaxed_in": "r²SCAN+rVV10", "starting_structure": "a measured one from the Crystallography Open Database"}, "ground_state": {"method": "r²SCAN+rVV10", "program": "dft", "energy_above_hull_meV_per_atom": 68, "magnetic_order": "none"}, "notes_on_the_results": {"notes": ["Without the coupling, neither edge is a threefold level that lies clear of the other bands, so no split-off energy is given.", "The remaining notes are on the crystal's structure and ground state.", "Its volume ends 5% smaller than in the measured structure from which it began. The calculation leaves out thermal and zero-point expansion."]}, "run_times": {"this_property": ["r²SCAN single point, 2 runs (68 atoms): 5 s (24 k-points) and 42 s (96 k-points) on 16 vCPUs.", "r²SCAN single point with band energies, 2 runs (68 atoms, 24 k-points): 9 s (bands at 48 k-points) and 19 s (bands at 108 k-points) on 16 vCPUs (AMD EPYC).", "r²SCAN+SOC single point with band energies (68 atoms, 24 k-points, with a search for the band edges over many further k-points): 22 s on 16 vCPUs (AMD EPYC).", "Together these used 26 vCPU-minutes."]}}